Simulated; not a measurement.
{"formula": "CdS", "space_group": "P6_3mc", "property": "point defect", "of": {"defect": "F on S's site", "site": ["S", "2b", "1/3", "2/3", 0.4382]}, "method": {"name": "r²SCAN+rVV10 supercell at one k-point, searched from several starting structures in PBEsol, corrected for its size, and set against HSE06's band edges", "program": "VASP 6.6.1, with our DFT code for the band edges and the permittivity, and pydefect 0.10.1 for the correction", "known_error": "Twenty donors' levels were 0.15 eV from measured ones on average, but the seven deeper than 0.1 eV were 0.4 off and the worst 1.4; formation energies were 0.5 eV off for Schottky and Frenkel pairs, nearly all in halides, and a like calculation of neutral oxygen vacancies was 0.8 eV off."}, "notes": ["Charges from +1 to −1 were calculated, in a supercell of 56 atoms whose images lie 11.0 Å apart. There, at one mean-value k-point, away from Γ, VASP relaxed 14 defect structures with PBEsol, and then, with r²SCAN+rVV10, the best at each charge that the defect held. A relaxation stops, often at its first step in the second functional, once it is predicted to gain under 4 meV more in the first or 8 meV in the second, and that gain is counted. One that runs out of steps may have up to 50 meV left. The size correction (after Kumagai and Oba) uses a static permittivity of 8.7 to 9.0 by axis. Of two sites it is on the one that is lowest at a charge of +1, by 0.04 eV in PBEsol. Its other charges were started only there, and on another site its levels may differ.", "Only the nearest neighbours are listed, so longer bonds may be left out.", "The remaining notes are on the crystal's structure and ground state.", "A crystal with this formula and space group has been made, but this one began from another, predicted structure, and needn't have the same arrangement of atoms.", "The gap in r²SCAN+rVV10 is typically 20 to 30% too narrow, by our tests."], "caution": "Some of these results are doubtful; see the notes after them.", "structure": {"cell": {"a": 4.141, "c": 13.489}, "sites": [["Cd", "2a", 0, 0, 0], ["Cd", "2b", "1/3", "2/3", 0.2502], ["S", "2a", 0, 0, 0.188], ["S", "2b", "1/3", "2/3", 0.4382]], "relaxed_in": "r²SCAN+rVV10", "starting_structure": "a calculated one from the Alexandria database"}, "values": {"host_band_gap_eV": 2.18, "stable_charges": [1, -1], "further_charges_may_be_stable": true, "transition_levels": [{"charges": "+1/-1", "above_valence_band_eV": 2.01, "below_conduction_band_eV": 0.17}], "formation_energy_with_fermi_level_at_valence_band_top_eV": {"+1": -0.59, "-1": 3.44}, "formation_energy_with_fermi_level_in_mid_gap_eV": 0.51, "growth_for_these_energies": {"favours_the_defect": "most", "chemical_potentials_from_elements_at_0_K_eV": {"F": -3.79, "S": -1.57}, "in_equilibrium_with": ["elemental Cd", "solid CdF₂ from the Materials Project"]}}, "ground_state": {"method": "r²SCAN+rVV10", "program": "our DFT code", "energy_above_hull_meV_per_atom": 0, "magnetic_order": "none"}, "notes_on_the_results": {"notes": ["Aligned by the mean electrostatic potential, HSE06's valence-band top lies 0.37 eV below r²SCAN+rVV10's, and its conduction-band bottom 0.26 eV above r²SCAN+rVV10's, whose gap is 1.56 eV with the supercell's settings. Unless it is said below, a deep level stays put while those edges move, so its depth changes by that edge's shift.", "The level (+1/−1) takes more than one electron at once, but there the charge 0 lies 0.05 eV higher with its electron self-trapped (and its self-interaction taken out), so near that a negative U isn't shown.", "At a charge of +1, it has 3 Cd at 2.34 to 2.38 Å, where S had 4 Cd at 2.53 Å (of which 1 Cd is now 3.44 Å away), and lies 0.4 Å off the site. At a charge of −1, it has 3 Cd at 2.21 to 2.47 Å, where S had 4 Cd at 2.53 Å (of which 1 Cd is now 3.26 Å away), and lies 1.4 Å off the site, and 2 Cd atoms have moved 0.7 to 0.8 Å towards the defect's site.", "These further numbers aren't settled. The distortion that traps the electron costs 0.79 eV, so that its light would peak at 1.28 eV.", "With the Fermi level at the valence-band top, the formation energy is 1.48 eV at a charge of 0. By these runs that charge is never stable.", "F₂ is taken as no richer than at 1000 K and 1 bar, and all else is at 0 K. With the Fermi level less than 0.59 eV above the valence-band top its energy is below zero, so it would form until it had pushed the Fermi level back."]}, "run_times": {"this_property": ["Our DFT code, r²SCAN single point, 2 runs (8 atoms): 5 s (72 k-points) and 13 s (243 k-points) on 4 vCPUs (AMD EPYC).", "Our DFT code, r²SCAN single point with band energies, 3 runs (8 atoms): from 8 s (72 k-points, bands at 46 k-points) to 10 s (147 k-points, bands at 4 k-points) on 4 vCPUs (AMD EPYC), summing to 27 s.", "Our DFT code, HSE06 single point (8 atoms, 72 k-points): 27 s on 16 vCPUs (AMD EPYC).", "Our DFT code, r²SCAN DFPT Γ-point phonons, permittivity and Born charges with their ground state (8 atoms, 98 k-points, 300-point k-mesh for the density and further k-points of its own for the field's response): 65 s on 16 vCPUs (AMD EPYC).", "pydefect, finite-size charge corrections, 15 runs: 2 to 4 s each on 4 vCPUs, summing to 38 s.", "Its runs, timed or not, include those on the perfect crystal, and any on an element, but not those behind its hull of competing phases."]}}